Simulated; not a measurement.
{"formula": "CaLa2Pd4As4", "space_group": "Pmmm", "property": "relaxed structure and formation energy", "method": {"name": "r²SCAN", "program": "dft", "known_error": "On compounds other than oxides and halides in our tests, it missed measured formation enthalpies by 0.06 eV per atom and volumes by 1.6% on average. Its competing phases and elements may have used any of our builds. Put on one zero, their energies agreed within 0.13 meV per atom in nine of ten, but about one magnetic run in fifty ended in another state."}, "notes": ["A learned potential took the relaxation's first steps, and DFT finished it. No distortion of lower symmetry was looked for, except any that an order of spins or orbitals brings, so the crystal may be unstable against one.", "The hull is built from a list of measured and predicted phases of these elements, in the same method. Most of those were relaxed by a learned potential and then loosely by DFT, which in a few left the potential's cell as it was.", "In our tests the cohesive energies of 22 transition metals missed by 0.4 eV per atom on average, and a compound carries its elements' errors in proportion.", "The states at the Fermi level are averaged over about 0.1 eV.", "A label such as Pd1 counts that element's sites, in the structure's order.", "Our list of phases has no other structure of this formula, so none was compared."], "structure": {"cell": {"a": 4.153, "b": 4.323, "c": 12.736}, "sites": [["Ca", "1a", 0, 0, 0], ["La", "2r", 0, 0.5, 0.2956], ["Pd", "1c", 0, 0, 0.5], ["Pd", "1h", 0.5, 0.5, 0.5], ["Pd", "2s", 0.5, 0, 0.1869], ["As", "2s", 0.5, 0, 0.3818], ["As", "2t", 0.5, 0.5, 0.0983]], "relaxed_in": "r²SCAN", "before_relaxation": {"source": "a calculated one, made by putting other elements into a structure from the Materials Project or the Crystallography Open Database and relaxing it with the learned potential PET-OMat", "space_group": "Pmmm", "cell": {"a": 4.19, "b": 4.333, "c": 12.83}, "sites": [["Ca", "1a", 0, 0, 0], ["La", "2r", 0, 0.5, 0.2956], ["Pd", "1c", 0, 0, 0.5], ["Pd", "1h", 0.5, 0.5, 0.5], ["Pd", "2s", 0.5, 0, 0.1882], ["As", "2s", 0.5, 0, 0.3821], ["As", "2t", 0.5, 0.5, 0.0986]]}}, "values": {"formation_energy_eV_per_atom": -1.122, "energy_above_hull_meV_per_atom": 18, "cohesive_energy_eV_per_atom": 4.56, "band_gap_eV": 0.0, "states_at_fermi_level_per_eV_per_atom": 0.22, "unenhanced_sommerfeld_coefficient_mJ_per_K2_per_mol_of_atoms": 0.52, "density_g_per_cm3": 7.58, "volume_Å3_per_atom": 20.79, "magnetic_order": "none", "dimensions_of_bonding": 3, "is_polar": false, "nearest_neighbours_Å": {"Pd–As": 2.44, "Ca–Pd": 3.16, "La–As": 3.19}, "neighbours": {"Ca": "4 Pd at 3.16 Å and 8 As at 3.25 Å", "La": "6 As (4 at 3.19 and 2 at 3.26 Å) and 8 Pd (4 at 3.30, 2 at 3.33 and 2 at 3.38 Å) [LaAs₆ trigonal prism]", "Pd1": "4 As at 2.56 Å, 4 Pd at 3.00 Å and 4 La at 3.38 Å", "Pd2": "4 As at 2.63 Å, 4 Pd at 3.00 Å and 4 La at 3.33 Å", "Pd3": "3 As (2 at 2.44 and 1 at 2.48 Å), 2 Ca at 3.16 Å and 4 La at 3.30 Å [PdAs₃ trigonal plane]", "As1": "5 Pd (1 at 2.48, 2 at 2.56 and 2 at 2.63 Å) and 4 La at 3.19 Å", "As2": "2 Pd at 2.44 Å, 1 As at 2.50 Å, 4 Ca at 3.25 Å and 2 La at 3.26 Å"}, "lowest_mixture_of_other_formulas": [{"formula": "CaLaPd2As2", "space_group": "P-3m1", "share_of_atoms": 0.545, "formation_energy_eV_per_atom": -1.245, "structure_is_from": "Alexandria"}, {"formula": "LaPd2As2", "space_group": "P4/nmm", "share_of_atoms": 0.455, "formation_energy_eV_per_atom": -1.013, "structure_is_by_analogy": true}], "energy_above_that_mixture_meV_per_atom": 18}, "notes_on_the_results": {"notes": ["Through its 8 As, Ca shares faces with 4 Ca, edges with 4 Ca, 4 La and 4 Pd, and corners with 8 La and 8 Pd. Through its 6 As, La shares faces with 2 La, edges with 2 Ca, 2 La and 8 Pd, and corners with 4 Ca, 4 La (La–As–La 140°) and 8 Pd. Through their 4 As, Pd1 and Pd2 each share edges with 4 La and 6 Pd, and corners with 8 La and 4 Pd (Pd–As–Pd 125 to 126°). Through its 3 As, Pd3 shares edges with 2 Ca and 4 La, and corners with 4 Ca and 6 Pd (Pd–As–Pd 125 to 126°).", "The formation energy is relative to fcc Ca, double hcp La, fcc Pd (ferromagnetic in r²SCAN, unlike the real metal; the moments lower that metal by about 10 meV per Pd atom) and black As (not its usual form).", "No lower state came from starting with parallel spins."]}, "run_times": {"relaxation_and_ground_state": ["The learned potential PET-MAD, first guess at the structure, which DFT may not use (11 atoms): 9 s on 4 vCPUs (AMD EPYC).", "r²SCAN single point, 5 runs (11 atoms): from 12 s (144 k-points, light settings) to 32 s (378 k-points) on 4 vCPUs (AMD EPYC), summing to 1.7 min.", "r²SCAN relaxation (11 atoms, 168 k-points, 5 steps): 16 s on 16 vCPUs (AMD EPYC).", "r²SCAN single point with band energies (11 atoms, 196 k-points, bands at 202 k-points): 17 s on 16 vCPUs (AMD EPYC).", "Together these used 16 vCPU-minutes."]}}